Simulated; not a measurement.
{"formula": "GaP", "space_group": "P6_3mc", "property": "point defect", "of": {"defect": "Mg on Ga's site"}, "method": {"name": "DD-RSH-CAM supercell at one k-point, with the atoms held where r²SCAN left them after a search in PBEsol, and corrected for its size", "program": "VASP 6.6.1, with our DFT code for the band gap and the permittivities, and pydefect 0.10.1 for the correction", "known_error": "Four deep acceptors' levels were 0.4 to 1.2 eV deeper than measured."}, "notes": ["Charges from +1 to −1 were calculated, in a supercell of 48 atoms whose images lie 10.0 Å apart. There, at one mean-value k-point, away from Γ, VASP relaxed seven defect structures with PBEsol, and then, with r²SCAN, the best at each charge that the defect held. A relaxation stops, often at its first step in the second functional, once it is predicted to gain under 4 meV more in the first or 8 meV in the second, and that gain is counted. One that runs out of steps may have up to 50 meV left. The size correction (after Kumagai and Oba) uses a static permittivity of 10.9 to 11.6 by axis.", "Only the nearest neighbours are listed, so longer bonds may be left out.", "A shallow level's depth isn't the hybrid's own, since the model takes its mass and permittivity from the study in r²SCAN.", "The remaining notes are on the crystal's structure and ground state.", "The gap in r²SCAN is typically 20 to 30% too narrow, by our tests."], "caution": "Some of these results are doubtful; see the notes after them.", "values": {"host_band_gap_eV": 2.29, "stable_charges": [0, -1], "transition_levels": [{"charges": "0/-1", "above_valence_band_eV": 0.06, "below_conduction_band_eV": 2.23, "kind": "shallow acceptor"}]}, "measured": ["Measured on GaP (F-43m): defect level above the valence band 60 meV (for Mg, acceptor, Ga site).", "Measured on GaP (zincblende, F-43m): defect level above the valence band 0.0599 eV (for Mg, shallow acceptor, Ga site).", "Measured on GaP (F-43m): defect level above the valence band 60 meV (for Mg, acceptor, Ga site, low temperature)."], "structure": {"cell": {"a": 3.844, "c": 6.334}, "sites": [["Ga", "2b", "1/3", "2/3", 0], ["P", "2b", "1/3", "2/3", 0.3739]], "relaxed_in": "r²SCAN", "starting_structure": "a calculated one from the Open Quantum Materials Database"}, "ground_state": {"method": "r²SCAN", "program": "our DFT code", "energy_above_hull_meV_per_atom": 10, "magnetic_order": "none"}, "notes_on_the_results": {"notes": ["VASP then ran DD-RSH-CAM on two of the defect's structures and on the perfect cell, with the atoms held. Those are the states that were stable in r²SCAN or might become so, and the hybrid hasn't tested any other charge. The valence-band top is the perfect cell's highest level, moved by r²SCAN's step from its k-point to the true top, and the gap of 2.3 eV is DD-RSH-CAM's by our DFT code. DD-RSH-CAM's share of exact exchange falls from 100% at short range to 11% at long range, which is the inverse of the crystal's electronic permittivity, and is half way between at 0.4 Å.", "As the Fermi level rises through the gap, the defect's charge goes from 0 to −1. (0/−1) is shallow: no deeper state of its hole was found, and a hydrogen-like model with a calculated band mass of 0.54 free-electron masses binds it by roughly 0.059 eV. No positive state was found to be stable in the gap.", "Counting from the valence-band top, the study from r²SCAN's energies, in HSE06's gap of 2.2 eV, has (0/−1) shallow, about 0.059 eV from the valence-band top by a hydrogen-like model.", "At a charge of −1, it has 4 P at 2.45 Å, where Ga had 4 P at 2.36 Å.", "In DD-RSH-CAM some of the charge is in a band at a charge of 0, so that state is left out.", "These further numbers aren't settled. A state at a charge of 0 isn't counted, since some of the charge is in a band. If it is counted, then by DD-RSH-CAM's own states, at 0 and −1, (0/−1) lies 0.10 eV above the valence-band top. The energy of so spread a hole depends on the cell. At its one k-point, the perfect crystal's highest filled level lies 0.35 eV below the valence-band top, and the hole gains up to 0.21 eV by exchange with itself.", "The remaining notes are on the crystal's structure and ground state.", "The crystal lies 10 meV per atom above another structure of this formula, a measured one (COD 9008846) in space group F-43m."]}, "run_times": {"this_property": ["Our DFT code, r²SCAN DFPT permittivity and Born charges with their ground state (4 atoms, 245 k-points, 600-point k-mesh for the density and further k-points of its own for the field's response): 7 s on 16 vCPUs (AMD EPYC).", "Our DFT code, RPA@r²SCAN dielectric matrix at one q-point with its ground state (4 atoms, 2×2×2 k-mesh, 727 empty bands, 150 eV screening cutoff): 6 s on 4 vCPUs (AMD EPYC).", "Our DFT code, DD-RSH-CAM single point (4 atoms, 144 k-points): 11 s on 16 vCPUs (AMD EPYC).", "Our DFT code, DD-RSH-CAM's screened stand-in single point with band energies (4 atoms, 144 k-points, bands at 2 k-points): 16 s on 16 vCPUs (AMD EPYC).", "Our DFT code, r²SCAN single point (4 atoms, 144 k-points): 5 s on 4 vCPUs (Intel Xeon Platinum 8375C).", "Our DFT code, HSE06 single point with band energies (4 atoms, 144 k-points, bands at 2 k-points): 13 s on 16 vCPUs (AMD EPYC).", "Our DFT code, r²SCAN single point with band energies (4 atoms, 320 k-points, bands at 4 k-points): 5 s on 4 vCPUs (AMD EPYC).", "Our DFT code, r²SCAN DFPT Γ-point phonons, permittivity and Born charges with their ground state (4 atoms, 245 k-points, 600-point k-mesh for the density and further k-points of its own for the field's response): 34 s on 4 vCPUs (AMD EPYC).", "pydefect, finite-size charge corrections, 7 runs: 1 to 3 s each on 4 vCPUs (AMD EPYC), summing to 14 s.", "Its runs, timed or not, include those on the perfect crystal, and the semilocal search for the defect's structures."]}}